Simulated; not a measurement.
{"formula": "Sr3LaAl3TaO12", "space_group": "Cmmm", "property": "orbital make-up of the electronic states", "method": {"name": "r²SCAN, with Löwdin's projections of the states", "program": "our DFT code", "known_error": "In our tests on 61 crystals, our DFT code and VASP agreed within 0.05 eV on a centre and 1 point on a share nine times in ten, but another choice of orbitals often changes a share by 10 to 60% of itself, and typically moves a centre by 0.1 eV, or by 0.3 for an early metal's d and 0.7 for a metal's p."}, "notes": ["Our DFT code projects the states on free atoms' orbitals, made orthogonal by Löwdin's method, and our own script averages over energy, so counts and shares are approximate.", "A shell's centre is the mean energy of the middle 80% of its filled states, over all its element's atoms, and its marks are the means around their 10% and 90% points. Its count includes its share of the bonds, so a formally empty shell has one too.", "What a shell has below the lowest energy that is counted, as in the 2s bands of N, O and F, is left out, so its count can be short.", "Energies are from the Fermi level, and states are counted down to −12 eV. A shell may have gaps between its marks, so its centre is a mean and needn't be a level. Weight in a distant band can pull a mark far out, and the centre too.", "Densities of states are of both spins, and are converged to about 5%, except beside narrow peaks and in dips. Those at the Fermi level are averaged over about 0.1 eV, so beside a steep edge they take in its tail.", "The rest of the states lies in shells that aren't named, such as most elements' outer s, or in no orbital, as between the atoms. Most metals' empty p shells aren't projected on, so their neighbours' counts and shares take in part of that weight.", "The empty d shell of Sr is projected on for the shares, and not for the counts.", "The d shells of Sr and La are wide enough to take in part of the neighbours' states, so their weight in the filled states and at the Fermi level can be too high.", "The f shell of La is empty in the free atom, so its count is mixed in from other states, and its weight in the filled states and at the Fermi level depends much on the projection.", "These states are calculated without spin–orbit coupling, which would split Ta 5d.", "The remaining notes are on the crystal's structure and ground state.", "Without a U, r²SCAN can turn an insulating oxide or halide with moments into a metal.", "r²SCAN can give a metal moments that are too large, or that the real one lacks, and can choose the wrong order."], "caution": "The crystal's structure or ground state is in some doubt; see the notes after the results.", "values": {"filled_shells": {"La 5d": {"electrons_per_atom": 1.1, "centre_eV": -2.64, "lower_mark_eV": -4.7, "upper_mark_eV": -0.8}, "La 4f": {"electrons_per_atom": 0.2, "centre_eV": -1.62, "lower_mark_eV": -4.1, "upper_mark_eV": -0.3}, "Al 3p": {"electrons_per_atom": 0.7, "centre_eV": -3.82, "lower_mark_eV": -5.3, "upper_mark_eV": -1.8}, "Ta 5d": {"electrons_per_atom": 2.4, "centre_eV": -4.2, "lower_mark_eV": -5.7, "upper_mark_eV": -2.4}, "O 2p": {"electrons_per_atom": 5.1, "centre_eV": -2.28, "lower_mark_eV": -4.8, "upper_mark_eV": -0.5}}, "states_at_the_fermi_level_per_eV_per_atom": 0.27, "mean_states_per_eV_per_atom_in_ranges_from_the_fermi_level": {"−1.5 to 0 eV": 0.75, "−0.3 to 0 eV": 0.55, "0 to 0.3 eV": 0.17, "0 to 1.5 eV": 0.033}, "shares_at_the_fermi_level_percent": {"O 2p": 95, "Sr 4d": 2, "La 5d": 1, "La 4f": 1, "the rest": 1}, "states_at_the_fermi_level_per_eV_per_atom_of_its_element": {"Sr 4d": 0.034, "La 5d": 0.045, "La 4f": 0.043, "Al 3p": 0.005, "Ta 5d": 0.007, "O 2p": 0.43}}, "structure": {"cell": {"a": 10.851, "b": 10.9, "c": 7.723}, "sites": [["Sr", "4k", 0, 0, 0.2358], ["Sr", "8m", 0.25, 0.25, 0.2366], ["La", "4l", 0, 0.5, 0.2377], ["Al", "4g", 0.2485, 0, 0], ["Al", "4h", 0.2507, 0, 0.5], ["Al", "4i", 0, 0.2477, 0], ["Ta", "4j", 0, 0.2463, 0.5], ["O", "8n", 0, 0.2529, 0.2446], ["O", "8o", 0.2559, 0, 0.2495], ["O", "8p", 0.1209, 0.3781, 0], ["O", "8p", 0.1257, 0.1257, 0], ["O", "8q", 0.1244, 0.3795, 0.5], ["O", "8q", 0.1287, 0.1226, 0.5]], "relaxed_in": "r²SCAN", "starting_structure": "a calculated one from the Materials Project"}, "ground_state": {"method": "r²SCAN", "program": "our DFT code", "energy_above_hull_meV_per_atom": 41, "magnetic_order": "ferromagnetic", "kind_of_order_is_decided_in_this_method": false}, "notes_on_the_results": {"notes": ["Within 1.5 eV of the Fermi level the density of states, per eV and atom and averaged over about 0.1 eV, is highest (0.89) at −0.95 eV. Within 1.5 eV of the Fermi level it is lowest (0.000) at the upper end of that range.", "The remaining notes are on the crystal's structure and ground state.", "Learned potentials relaxed some other structures of this formula and put them higher, and DFT didn't calculate them, so one may still be lower.", "The magnetic order is undecided, since the lowest states are too close to rank with confidence.", "The ground state's Fermi level lies about 0.4 eV below a gap of about 3.8 eV, with 2 holes between them for every 40 atoms. A functional without exact exchange, or a high symmetry, can spread out a carrier that the real crystal traps."]}, "run_times": {"this_property": ["Our DFT code, r²SCAN single point with density of states, 2 runs (40 atoms, 5×5×5 k-mesh, 9×9×9 k-mesh for the density of states, spin-polarised): 3.5 to 4.0 min each on 16 vCPUs (AMD EPYC).", "Of these, the runs added for the analysis of the shells (methods run: r²SCAN) used 63 vCPU-minutes.", "Of these, the runs added for the analysis of the Fermi level (methods run: r²SCAN) used 56 vCPU-minutes.", "A calculation may also rest on runs that weren't added for it."]}}